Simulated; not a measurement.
{"formula": "AgMg2GaS4", "space_group": "I-42m", "property": "surface energy and band edges", "of": {"face": "(0 0 1)", "terminations": ["AgGa, with 2 S at 1.33 Å beneath it as cut", "2 S, with 2 Mg at 1.36 Å beneath it as cut"]}, "method": {"name": "r²SCAN on a slab", "program": "dft"}, "notes": ["The cut breaks 6.1 Ag–S (2.57 Å) and 6.1 Ga–S (2.28 Å) bonds per nm², for the two new faces together.", "The slab's two sides differ, so its energy and stress are their means, and any pair of numbers is in the order of the terminations.", "The slab is bare and stoichiometric. A learned potential (PET-OMat) chose its cut.", "The remaining notes are on the crystal's structure and ground state.", "r²SCAN puts Cu's and Ag's filled d levels too high, so such a compound's gap is typically 0.6 to 1.1 eV too narrow, and can close."], "caution": "Some of these results are doubtful; see the notes after them.", "structure": {"cell": {"a": 5.737, "c": 10.749}, "sites": [["Ag", "2a", 0, 0, 0], ["Mg", "4d", 0, 0.5, 0.25], ["Ga", "2b", 0, 0, 0.5], ["S", "8i", 0.2285, 0.2285, 0.3763]], "relaxed_in": "r²SCAN", "starting_structure": "a calculated one from the Alexandria database", "slab": {"atoms": 32, "thickness_A": 21.5, "surface_cell": {"a": 5.74, "b": 5.74, "gamma": 90.0}}}, "values": {"mean_surface_energy_J_per_m2": null, "ionisation_energy_eV": null, "electron_affinity_eV": null}, "ground_state": {"method": "r²SCAN", "program": "dft", "energy_above_hull_meV_per_atom": 12, "magnetic_order": "none"}, "notes_on_the_results": {"notes": ["As cut, the slab has an electric field inside, from a polar cut or from charge that passes between its sides, and it wasn't relaxed. Another termination of this face needn't have one. Such a field tilts a slab's levels, and makes its energy depend on its thickness. So its figures are unreliable, and none is given as a value."], "on_the_method": {"known_error": "None applies, since it gives no value."}}, "run_times": {"this_property": ["The learned potential PET-OMat, first guess at the structure, which DFT may not use (8 atoms): 7 s on 4 vCPUs (AMD EPYC).", "The learned potential PET-OMat, screening and relaxations of candidate slabs, 3 runs (at most 128 atoms): from 57 s (1 face) to 4.8 min (13 faces) on 16 vCPUs, summing to 6.9 min.", "r²SCAN single point, 5 runs (cell with vacuum): from 16 s (40 atoms, 9 k-points) to 49 s (32 atoms, 100 k-points) on 16 vCPUs (AMD EPYC), summing to 2.5 min.", "r²SCAN single point, 11 runs: from 9 s (8 atoms, 80 k-points) to 70 s (8 atoms, 1,300 k-points) on 4 vCPUs, summing to 5.6 min.", "r²SCAN relaxation in a fixed cell (24 atoms, 9 k-points, cell with vacuum, 5 steps): 38 s on 4 vCPUs (Intel Xeon 6975P-C).", "r²SCAN relaxation in a fixed cell, 5 runs (cell with vacuum): from 12 s (24 atoms, 9 k-points, 6 steps) to 45 s (64 atoms, 6 k-points, 5 steps) on 16 vCPUs (AMD EPYC), summing to 2.1 min.", "r²SCAN single point with band energies, 3 runs (cell with vacuum): from 35 s (32 atoms, 16 k-points, bands at 28 k-points) to 91 s (64 atoms, 8 k-points, bands at 18 k-points) on 16 vCPUs (AMD EPYC), summing to 3.0 min.", "r²SCAN single point with band energies (8 atoms, 75 k-points, bands at 1 k-point): 6 s on 4 vCPUs (AMD EPYC).", "HSE06 single point with band energies (8 atoms, 75 k-points, bands at 1 k-point): 18 s on 16 vCPUs (AMD EPYC).", "HSE06 single point, 3 runs (cell with vacuum): from 1.8 min (24 atoms, 4 k-points) to 12 min (48 atoms, 3 k-points) on 16 vCPUs (AMD EPYC), summing to 17 min.", "Together these used 8.8 vCPU-hours.", "These runs were for 4 cuts of its faces together."]}}